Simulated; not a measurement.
{"series": "H that takes the H off one passivated site (at H100, a dangling bond on Si, backed by two Si and one O) in a stack of HfO₂/SiO₂ on Si(001) (model 2), by that H", "what_changes": "that H", "about": "These values are gathered from the members' own records, and the series may have further members that aren't given here. A pair of members is compared in the methods that have both. The methods disagree on it if two put it in opposite orders, each by more than any stated margin, and it's otherwise too close to tell if one is within that margin. Signs are counted likewise. A percentage is null where the mean size is within the margin. Agreement between methods doesn't show that they're right.", "quantities": [{"quantity": "the barrier from the start, in eV", "methods_and_checks": ["Plane-wave PAW DFT, with waves that fade out about a cutoff of 510 eV and end at 561, the one k-point (¼, ¼, ¼) and 0.01 eV of Gaussian smearing. A learned potential proposed each route, and r²SCAN and HSE06 each relaxed its ends and its elastic band, unless a member's note says otherwise. The other hybrids are single points on HSE06's path, and the other functionals on r²SCAN's. Each member has its own lowest route, so the partner atoms can differ, as well as what the series changes. A route has a start and an end. Each is this route's own local minimum, with the reactants or the products side by side, and their lowest form can lie well under it. A site alone was relaxed once from the clean stack's structure, with no search for lower forms. Against 10 measured activation energies of H₂'s reaction with dangling bonds and of the H's loss, with zero-point terms, HSE06 was 0.35 eV off on average (16% of their size). That missed our marks, but beat predicting no change between like cases. The others' mean misses were: HISS 0.36 eV (17%), r²SCAN 0.39 eV (18%). At the Si and Ge of a channel, its barriers counted from H₂ in the gas were on average 0.33 eV too low (21%), and its energies to free an H atom 0.48 eV too high (18%). Some of the measured barriers count from H₂ dissolved in the oxide, which could move that first error by 0.1 eV (6%) either way. Those are all in Si, SiGe, SiC or SiO₂, and no other material's, passivant's or step's energy was checked. For HfO₂/SiO₂ on Si(001) (model 2), the HSE06 barrier for holes from Si into amorphous SiO₂, as a mean over its interfaces, is 0.63 eV (14%) under the median of 4 laboratories' measurements. For HfO₂/SiO₂ on Si(001) (model 2), the HSE06 barrier for holes from amorphous HfO₂ into amorphous SiO₂, as a mean over its interfaces, is 0.32 eV (32%) under the median of 2 laboratories' measurements. For HfO₂/SiO₂ on Si(001) (model 2), the HSE06 barrier for electrons from the valence edge of Si into amorphous SiO₂, as a mean over its interfaces, is 0.60 eV (14%) under the median of 2 laboratories' measurements. On HfO₂/SiO₂ on Si(001) (model 2): The disorder of so small a cell leaves a built-in field of about 0.6 V/nm in the film, in HSE06, which shifts its levels with depth."], "members": [{"member": "H in a bond of the channel, with the charge +1", "note": "The step is Si–H + H in a bond of the channel → bare Si + H₂, in a cell of charge +1.", "HSE06": 1.18, "HISS": 1.34, "r²SCAN": 1.15}, {"member": "H in a bond of the channel, with the charge −1", "note": "The step is Si–H + H in a bond of the channel → bare Si + H₂, in a cell of charge −1. In HSE06 and r²SCAN H291 starts on Si92 alone, and not midway in a bond. In HSE06 and r²SCAN the program warned that an end may lie above its minimum, which would make the barrier from it too low. In r²SCAN another route's start, with the reactants placed otherwise, lies 0.18 eV under this one's, so the barrier from there is that much higher. In r²SCAN another route's end, with the products placed otherwise, lies 0.10 eV under this one's, so the barrier from there is that much higher.", "HSE06": 1.21, "HISS": 1.42, "r²SCAN": 1.14}, {"member": "a proton on an anion", "note": "The step is Si–H + H on an anion → bare Si + H₂, in a cell of charge +1. In r²SCAN another route's start, with the reactants placed otherwise, lies 0.22 eV under this one's, so the barrier from there is that much higher.", "HSE06": 0.85, "HISS": 0.96, "r²SCAN": 0.74}], "agreement": {"margin": 0.05, "all methods": {"on_each_member's_sign": {"agree": 3, "disagree": 0}, "on_each_pair's_order": {"agree": 2, "disagree": 0, "too_close_to_tell": 1}}, "HISS against HSE06": {"on_each_member's_sign": {"agree": 3, "disagree": 0}, "on_each_pair's_order": {"agree": 2, "disagree": 0, "too_close_to_tell": 1}, "mean_difference": 0.16, "mean_absolute_difference_as_percent_of_the_mean_size": 14.8, "mean_absolute_difference_in_changes_between_members_as_percent_of_their_mean_size": 27.8}, "r²SCAN against HSE06": {"on_each_member's_sign": {"agree": 3, "disagree": 0}, "on_each_pair's_order": {"agree": 2, "disagree": 0, "too_close_to_tell": 1}, "mean_difference": -0.07, "mean_absolute_difference_as_percent_of_the_mean_size": 6.5, "mean_absolute_difference_in_changes_between_members_as_percent_of_their_mean_size": 22.2}}}, {"quantity": "the reverse barrier, in eV", "methods_and_checks": ["Plane-wave PAW DFT, with waves that fade out about a cutoff of 510 eV and end at 561, the one k-point (¼, ¼, ¼) and 0.01 eV of Gaussian smearing. A learned potential proposed each route, and r²SCAN and HSE06 each relaxed its ends and its elastic band, unless a member's note says otherwise. The other hybrids are single points on HSE06's path, and the other functionals on r²SCAN's. Each member has its own lowest route, so the partner atoms can differ, as well as what the series changes. A route has a start and an end. Each is this route's own local minimum, with the reactants or the products side by side, and their lowest form can lie well under it. A site alone was relaxed once from the clean stack's structure, with no search for lower forms. Against 10 measured activation energies of H₂'s reaction with dangling bonds and of the H's loss, with zero-point terms, HSE06 was 0.35 eV off on average (16% of their size). That missed our marks, but beat predicting no change between like cases. The others' mean misses were: HISS 0.36 eV (17%), r²SCAN 0.39 eV (18%). At the Si and Ge of a channel, its barriers counted from H₂ in the gas were on average 0.33 eV too low (21%), and its energies to free an H atom 0.48 eV too high (18%). Some of the measured barriers count from H₂ dissolved in the oxide, which could move that first error by 0.1 eV (6%) either way. Those are all in Si, SiGe, SiC or SiO₂, and no other material's, passivant's or step's energy was checked. For HfO₂/SiO₂ on Si(001) (model 2), the HSE06 barrier for holes from Si into amorphous SiO₂, as a mean over its interfaces, is 0.63 eV (14%) under the median of 4 laboratories' measurements. For HfO₂/SiO₂ on Si(001) (model 2), the HSE06 barrier for holes from amorphous HfO₂ into amorphous SiO₂, as a mean over its interfaces, is 0.32 eV (32%) under the median of 2 laboratories' measurements. For HfO₂/SiO₂ on Si(001) (model 2), the HSE06 barrier for electrons from the valence edge of Si into amorphous SiO₂, as a mean over its interfaces, is 0.60 eV (14%) under the median of 2 laboratories' measurements. On HfO₂/SiO₂ on Si(001) (model 2): The disorder of so small a cell leaves a built-in field of about 0.6 V/nm in the film, in HSE06, which shifts its levels with depth."], "members": [{"member": "H in a bond of the channel, with the charge +1", "note": "The step is Si–H + H in a bond of the channel → bare Si + H₂, in a cell of charge +1.", "HSE06": 0.76, "HISS": 0.82, "r²SCAN": 0.74}, {"member": "H in a bond of the channel, with the charge −1", "note": "The step is Si–H + H in a bond of the channel → bare Si + H₂, in a cell of charge −1. In HSE06 and r²SCAN H291 starts on Si92 alone, and not midway in a bond. In HSE06 and r²SCAN the program warned that an end may lie above its minimum, which would make the barrier from it too low. In r²SCAN another route's start, with the reactants placed otherwise, lies 0.18 eV under this one's, so the barrier from there is that much higher. In r²SCAN another route's end, with the products placed otherwise, lies 0.10 eV under this one's, so the barrier from there is that much higher.", "HSE06": 1.01, "HISS": 1.16, "r²SCAN": 0.96}, {"member": "a proton on an anion", "note": "The step is Si–H + H on an anion → bare Si + H₂, in a cell of charge +1. In r²SCAN another route's start, with the reactants placed otherwise, lies 0.22 eV under this one's, so the barrier from there is that much higher.", "HSE06": 0.72, "HISS": 0.79, "r²SCAN": 0.73}], "agreement": {"margin": 0.05, "all methods": {"on_each_member's_sign": {"agree": 3, "disagree": 0}, "on_each_pair's_order": {"agree": 2, "disagree": 0, "too_close_to_tell": 1}}, "HISS against HSE06": {"on_each_member's_sign": {"agree": 3, "disagree": 0}, "on_each_pair's_order": {"agree": 2, "disagree": 0, "too_close_to_tell": 1}, "mean_difference": 0.0933, "mean_absolute_difference_as_percent_of_the_mean_size": 11.2, "mean_absolute_difference_in_changes_between_members_as_percent_of_their_mean_size": 31.0}, "r²SCAN against HSE06": {"on_each_member's_sign": {"agree": 3, "disagree": 0}, "on_each_pair's_order": {"agree": 2, "disagree": 0, "too_close_to_tell": 1}, "mean_difference": -0.02, "mean_absolute_difference_as_percent_of_the_mean_size": 3.2, "mean_absolute_difference_in_changes_between_members_as_percent_of_their_mean_size": 20.7}}}, {"quantity": "the reaction energy, in eV", "methods_and_checks": ["Plane-wave PAW DFT, with waves that fade out about a cutoff of 510 eV and end at 561, the one k-point (¼, ¼, ¼) and 0.01 eV of Gaussian smearing. A learned potential proposed each route, and r²SCAN and HSE06 each relaxed its ends and its elastic band, unless a member's note says otherwise. The other hybrids are single points on HSE06's path, and the other functionals on r²SCAN's. Each member has its own lowest route, so the partner atoms can differ, as well as what the series changes. A route has a start and an end. Each is this route's own local minimum, with the reactants or the products side by side, and their lowest form can lie well under it. A site alone was relaxed once from the clean stack's structure, with no search for lower forms. Against 10 measured activation energies of H₂'s reaction with dangling bonds and of the H's loss, with zero-point terms, HSE06 was 0.35 eV off on average (16% of their size). That missed our marks, but beat predicting no change between like cases. The others' mean misses were: HISS 0.36 eV (17%), r²SCAN 0.39 eV (18%). At the Si and Ge of a channel, its barriers counted from H₂ in the gas were on average 0.33 eV too low (21%), and its energies to free an H atom 0.48 eV too high (18%). Some of the measured barriers count from H₂ dissolved in the oxide, which could move that first error by 0.1 eV (6%) either way. Those are all in Si, SiGe, SiC or SiO₂, and no other material's, passivant's or step's energy was checked. For HfO₂/SiO₂ on Si(001) (model 2), the HSE06 barrier for holes from Si into amorphous SiO₂, as a mean over its interfaces, is 0.63 eV (14%) under the median of 4 laboratories' measurements. For HfO₂/SiO₂ on Si(001) (model 2), the HSE06 barrier for holes from amorphous HfO₂ into amorphous SiO₂, as a mean over its interfaces, is 0.32 eV (32%) under the median of 2 laboratories' measurements. For HfO₂/SiO₂ on Si(001) (model 2), the HSE06 barrier for electrons from the valence edge of Si into amorphous SiO₂, as a mean over its interfaces, is 0.60 eV (14%) under the median of 2 laboratories' measurements. On HfO₂/SiO₂ on Si(001) (model 2): The disorder of so small a cell leaves a built-in field of about 0.6 V/nm in the film, in HSE06, which shifts its levels with depth."], "members": [{"member": "H in a bond of the channel, with the charge +1", "note": "The step is Si–H + H in a bond of the channel → bare Si + H₂, in a cell of charge +1.", "HSE06": 0.42, "HISS": 0.52, "r²SCAN": 0.41}, {"member": "H in a bond of the channel, with the charge −1", "note": "The step is Si–H + H in a bond of the channel → bare Si + H₂, in a cell of charge −1. In HSE06 and r²SCAN H291 starts on Si92 alone, and not midway in a bond. In HSE06 and r²SCAN the program warned that an end may lie above its minimum, which would make the barrier from it too low. In r²SCAN another route's start, with the reactants placed otherwise, lies 0.18 eV under this one's, so the barrier from there is that much higher. In r²SCAN another route's end, with the products placed otherwise, lies 0.10 eV under this one's, so the barrier from there is that much higher.", "HSE06": 0.21, "HISS": 0.26, "r²SCAN": 0.18}, {"member": "a proton on an anion", "note": "The step is Si–H + H on an anion → bare Si + H₂, in a cell of charge +1. In r²SCAN another route's start, with the reactants placed otherwise, lies 0.22 eV under this one's, so the barrier from there is that much higher.", "HSE06": 0.13, "HISS": 0.17, "r²SCAN": 0.01}], "agreement": {"margin": 0.05, "all methods": {"on_each_member's_sign": {"agree": 2, "disagree": 0, "too_close_to_tell": 1}, "on_each_pair's_order": {"agree": 3, "disagree": 0}}, "HISS against HSE06": {"on_each_member's_sign": {"agree": 3, "disagree": 0}, "on_each_pair's_order": {"agree": 3, "disagree": 0}, "mean_difference": 0.0633, "mean_absolute_difference_as_percent_of_the_mean_size": 25.0, "mean_absolute_difference_in_changes_between_members_as_percent_of_their_mean_size": 20.7}, "r²SCAN against HSE06": {"on_each_member's_sign": {"agree": 2, "disagree": 0, "too_close_to_tell": 1}, "on_each_pair's_order": {"agree": 3, "disagree": 0}, "mean_difference": -0.0533, "mean_absolute_difference_as_percent_of_the_mean_size": 21.1, "mean_absolute_difference_in_changes_between_members_as_percent_of_their_mean_size": 37.9}}}]}